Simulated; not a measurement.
{"material": "amorphous Si₅₆Al₃₀B₁₄ oxide", "family": "silicate glasses and oxynitrides", "design": {"base": "Si", "second": "B", "second_percent": 14, "third": "Al", "third_percent": 30, "fourth": null, "fourth_percent": 0, "nitrogen": 0}, "nominal_atomic_percent": {"Al": 10.79, "B": 5.04, "O": 64.03, "Si": 20.14}, "method": "One cell of this glass, which learned potentials quenched from the melt and DFT then relaxed. One cell's values scatter about the glass's. Springs kept the hot anions from pairing. So fast a quench leaves more disorder than a real glass has, and the composition may really crystallise or unmix. VASP then calculated the cells in r²SCAN+rVV10 at one k-point, without spin. A cell counts as relaxed if no force is over 0.15 eV/Å. A learned potential proposes how the ions follow a strain or a field, and directions in which it slides are pinned. That can leave one cell's modulus a fifth too high. The moduli are Voigt's averages, an upper bound. Neighbours are counted within 1.32 times the cation's usual distance to its three nearest anions, and their means are over the cations. The mean bond length averages each kind of bond's median. The formation energy is from the elements' crystals and molecules, whose runs had their own cutoff and k-meshes, with no correction. The electrons' responses are plain r²SCAN's. The spectrum is of independent electrons on a finer mesh, with the empty bands raised by HSE06's shift. Tauc's line is fitted where α is 30,000 to 200,000 per cm, and no gap is given where it ends well below the cells' lowest transitions. The index is at 633 nm, from ε∞ in a finite field, with that spectrum's dispersion.", "check_against_measurements": {"summary": "Against measurements on dense films and bulk glasses of oxides and oxynitrides, this method's mean error, and its root-mean-square error in a change, were: density 1% low and 5% (45 cases); Young's modulus 18% low and 21% (29 cases); index 1% high and 3% (34 cases); dielectric constant κ 3% low and 37% (76 cases); Tauc gap 13% low and 23% (31 cases, and 1 with no value). Over amorphous materials of all sorts, they were 1% high and 2% for 50 bond lengths, and 1% high and 13% for 53 coordination numbers. No formation energy or thermal conductivity was compared.", "properties": {"density": {"bar": "met", "least_change_taken_as_resolved": "12%"}, "Young's modulus": {"bar": "missed, with an error in a change of 21% (23% among films), against a bar of 11% and 64% for predicting no change", "least_change_taken_as_resolved": "26%"}, "refractive index": {"bar": "missed, with an error in a change of 4.1% among films, against a bar of 3.5% and 19% for predicting no change", "least_change_taken_as_resolved": "7%"}, "dielectric constant κ": {"bar": "missed, with an error in a change of 37% (45% among films), against a bar of 15% and 90% for predicting no change", "least_change_taken_as_resolved": "45%"}, "Tauc gap": {"bar": "missed, with an error in a change of 23%, against a bar of 9% and 39% for predicting no change", "least_change_taken_as_resolved": "26%"}, "mean bond length": {"bar": "missed, with an error in a change of 2.7% among films, against a bar of 2% and 22% for predicting no change", "least_change_taken_as_resolved": "4%"}, "mean coordination number": {"bar": "missed, with an error in a change of 13% (15% among films), against a bar of 10% and 69% for predicting no change", "least_change_taken_as_resolved": "17%"}}}, "atoms_in_the_cell": {"Al": 11, "B": 5, "O": 66, "Si": 21}, "density_g_per_cm3": 2.456, "youngs_modulus_gpa": 75.671, "mean_coordination": 3.892, "mean_bond_length_angstrom": 1.637, "formation_energy_ev_per_atom": -2.958, "static_dielectric_constant": 5.001, "refractive_index": 1.532, "tauc_gap_ev": 6.867, "bulk_modulus_gpa": 52.707, "shear_modulus_gpa": 30.011, "electronic_dielectric_constant": 2.321, "hse06_gap_between_levels_at_gamma_ev": 6.226, "failures": [], "structure_from_the_learned_potential": {"cubic_cell_side_angstrom": 11.073, "positions_angstrom": {"Al": [[2.855, 8.045, 5.175], [9.647, 9.54, 6.474], [8.6, 7.157, 0.231], [8.526, 7.265, 5.258], [8.291, 3.986, 5.033], [5.273, 4.652, 1.262], [6.857, 2.102, 9.901], [10.919, 5.47, 9.919], [1.226, 9.644, 7.249], [8.893, 1.381, 0.453], [1.8, 2.024, 10.806]], "B": [[0.394, 0.25, 4.964], [6.078, 0.333, 0.908], [10.652, 2.743, 9.393], [0.188, 7.177, 6.382], [5.964, 9.183, 2.201]], "O": [[1.299, 5.378, 10.768], [4.294, 3.118, 7.446], [0.218, 5.844, 6.268], [2.577, 2.16, 1.292], [4.759, 8.496, 10.382], [1.255, 8.86, 10.084], [3.725, 0.863, 3.365], [4.86, 0.883, 1.026], [3.037, 9.786, 0.799], [8.806, 3.98, 6.728], [7.078, 1.092, 0.318], [8.469, 2.933, 10.651], [4.886, 3.073, 2.411], [10.602, 4.105, 8.845], [5.23, 5.421, 6.786], [0.456, 9.921, 1.22], [9.106, 4.358, 1.972], [9.066, 9.62, 2.109], [3.986, 4.977, 0.19], [8.248, 10.222, 7.108], [8.69, 6.937, 1.945], [4.17, 0.902, 8.665], [10.998, 6.103, 2.858], [6.697, 3.735, 4.482], [10.758, 6.926, 9.013], [4.154, 3.919, 4.876], [1.584, 0.853, 4.89], [2.834, 10.042, 7.56], [6.388, 10.154, 1.309], [9.97, 7.715, 6.341], [0.367, 3.3, 6.484], [6.855, 4.635, 0.569], [8.868, 8.976, 4.705], [2.855, 7.249, 0.716], [6.749, 9.015, 3.302], [2.686, 2.869, 9.581], [1.309, 8.009, 6.449], [2.249, 5.129, 2.092], [0.113, 10.434, 6.03], [10.495, 0.417, 4.064], [5.797, 7.51, 8.226], [10.128, 2.001, 8.352], [7.236, 1.074, 8.594], [2.83, 9.678, 4.598], [3.962, 0.652, 5.936], [5.38, 5.393, 2.854], [6.972, 9.627, 9.365], [1.268, 4.422, 4.341], [9.28, 5.521, 10.773], [5.377, 2.923, 9.847], [2.577, 4.878, 6.661], [1.616, 0.358, 10.381], [9.402, 1.657, 2.026], [4.911, 8.381, 1.968], [5.612, 10.338, 7.317], [7.012, 7.127, 5.963], [4.336, 7.705, 5.962], [7.113, 7.37, 10.561], [7.998, 0.293, 3.777], [9.555, 11.016, 10.898], [9.819, 8.486, 10.838], [0.061, 2.512, 10.598], [9.22, 2.666, 4.456], [2.135, 6.919, 4.087], [10.752, 9.405, 8.185], [8.833, 5.703, 4.323]], "Si": [[8.394, 4.328, 0.497], [8.167, 9.79, 3.464], [4.134, 11.004, 7.383], [2.597, 5.654, 0.599], [7.033, 10.632, 8.076], [9.258, 1.355, 3.577], [1.19, 4.578, 5.926], [4.104, 4.338, 6.451], [10.906, 8.427, 9.488], [5.576, 7.012, 6.7], [5.316, 4.08, 3.77], [9.435, 5.767, 2.746], [10.102, 3.346, 7.369], [9.98, 9.865, 0.826], [1.635, 10.067, 0.08], [3.917, 8.442, 0.675], [6.159, 8.239, 9.606], [4.099, 2.508, 8.933], [1.443, 5.696, 3.342], [3.912, 1.737, 2.031], [3.067, 0.188, 4.677]]}}, "structure_relaxed_by_dft": {"cubic_cell_side_angstrom": 11.052, "positions_angstrom": {"Al": [[2.845, 8.026, 5.17], [9.631, 9.517, 6.452], [8.58, 7.147, 0.242], [8.523, 7.248, 5.246], [8.278, 3.981, 5.033], [5.258, 4.643, 1.256], [6.844, 2.112, 9.874], [10.89, 5.468, 9.891], [1.223, 9.623, 7.225], [8.884, 1.375, 0.434], [1.785, 2.031, 10.8]], "B": [[0.391, 0.248, 4.938], [6.068, 0.329, 0.89], [10.624, 2.729, 9.388], [0.19, 7.15, 6.377], [5.948, 9.157, 2.2]], "O": [[1.292, 5.356, 10.733], [4.304, 3.106, 7.441], [0.223, 5.817, 6.269], [2.564, 2.156, 1.303], [4.741, 8.484, 10.353], [1.254, 8.849, 10.074], [3.744, 0.856, 3.36], [4.854, 0.894, 1.007], [3.036, 9.774, 0.807], [8.782, 3.979, 6.729], [7.074, 1.076, 0.288], [8.449, 2.934, 10.621], [4.885, 3.069, 2.397], [10.579, 4.095, 8.828], [5.226, 5.411, 6.767], [0.458, 9.896, 1.239], [9.103, 4.346, 1.968], [9.035, 9.603, 2.105], [3.986, 4.978, 0.173], [8.231, 10.205, 7.081], [8.674, 6.926, 1.954], [4.16, 0.899, 8.671], [10.989, 6.1, 2.854], [6.696, 3.733, 4.454], [10.75, 6.919, 8.979], [4.15, 3.894, 4.868], [1.579, 0.862, 4.857], [2.823, 10.023, 7.559], [6.369, 10.135, 1.311], [9.953, 7.693, 6.331], [0.367, 3.273, 6.478], [6.846, 4.635, 0.583], [8.862, 8.957, 4.695], [2.832, 7.236, 0.709], [6.728, 9.0, 3.307], [2.666, 2.869, 9.567], [1.313, 7.987, 6.434], [2.25, 5.103, 2.079], [0.115, 10.414, 6.009], [10.467, 0.409, 4.039], [5.801, 7.5, 8.206], [10.098, 1.983, 8.346], [7.209, 1.098, 8.552], [2.821, 9.663, 4.6], [3.939, 0.67, 5.939], [5.347, 5.395, 2.844], [6.955, 9.63, 9.347], [1.27, 4.399, 4.329], [9.265, 5.519, 10.753], [5.361, 2.926, 9.847], [2.576, 4.857, 6.654], [1.607, 0.367, 10.373], [9.364, 1.652, 2.014], [4.901, 8.349, 1.958], [5.599, 10.324, 7.297], [7.005, 7.114, 5.94], [4.328, 7.697, 5.955], [7.101, 7.369, 10.544], [7.966, 0.302, 3.779], [9.551, 10.988, 10.864], [9.802, 8.463, 10.822], [0.046, 2.508, 10.6], [9.214, 2.664, 4.459], [2.146, 6.891, 4.085], [10.73, 9.394, 8.166], [8.833, 5.684, 4.325]], "Si": [[8.382, 4.323, 0.498], [8.146, 9.778, 3.466], [4.122, 10.987, 7.38], [2.588, 5.637, 0.586], [7.023, 10.627, 8.05], [9.233, 1.358, 3.569], [1.189, 4.551, 5.915], [4.103, 4.322, 6.442], [10.885, 8.417, 9.472], [5.573, 7.002, 6.683], [5.307, 4.076, 3.758], [9.428, 5.754, 2.748], [10.079, 3.334, 7.363], [9.961, 9.842, 0.83], [1.631, 10.054, 0.093], [3.903, 8.421, 0.669], [6.149, 8.235, 9.587], [4.086, 2.509, 8.929], [1.451, 5.675, 3.331], [3.91, 1.734, 2.025], [3.064, 0.197, 4.668]]}}, "run_times": ["melt and quench on the learned potential PET-MAD-S 1.6 (with VASP's single points, to correct its pressure), 6 runs (100 to 103 atoms): 4,350 to 5,046 s each on 4 vCPUs (AMD EPYC).", "r²SCAN+rVV10 relaxation in VASP, 6 runs (100 to 103 atoms): 171 to 663 s each on 16 vCPUs (AMD EPYC, Intel Xeon).", "r²SCAN response to a field in VASP, 4 runs (100 to 103 atoms): 861 to 1,732 s each on 16 vCPUs (AMD EPYC).", "r²SCAN+rVV10 force constants in VASP, 4 runs (100 to 103 atoms): 356 to 665 s each on 16 vCPUs (AMD EPYC, Intel Xeon).", "r²SCAN+rVV10 elastic constants in VASP, 5 runs (100 to 103 atoms): 601 to 1,463 s each on 16 vCPUs (AMD EPYC, Intel Xeon).", "HSE06 levels in VASP, 4 runs (100 to 103 atoms): 77 to 172 s each on 16 vCPUs (AMD EPYC).", "r²SCAN optical spectrum in VASP, 4 runs (100 to 103 atoms): 341 to 457 s each on 16 vCPUs (AMD EPYC, Intel Xeon).", "r²SCAN+rVV10 elastic constants in VASP, with no result: 625 s on 16 vCPUs (Intel Xeon)."]}